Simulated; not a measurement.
{"formula": "LiGdOS", "space_group": "P4/nmm", "property": "electric field gradients and quadrupole couplings", "method": {"name": "r²SCAN", "program": "dft", "known_error": "In our tests on 74 crystals, none a known magnet or with a U, 83 quadrupole couplings lay typically 10% from the measured ones, but small ones can be far off, and in four salts with nearly degenerate d orbitals Fe's Mössbauer splittings were mostly 1.6 to 3 times too large."}, "notes": ["The gradients are for atoms at rest. Vzz is the tensor's principal value of largest size. A coupling is the size of eQVzz/h, for the isotope's tabulated quadrupole moment Q (Stone, IAEA, INDC(NDS)-0833, 2021).", "Spin–orbit coupling is left out, which can move the gradients at and beside Gd. In our tests it moved some heavy elements' by next to nothing, and Bi's in Bi₂Se₃ by over half.", "The gradient at Gd is less sure than the known error says: in our tests on three metals, Gd's was 0.4 to 1.6 times the measured one.", "The gradients are those of the magnetic state, whose order, uneven filling of the orbitals or slight distortion can give a site a gradient or an asymmetry that the structure's symmetry forbids. Where it makes a site's atoms differ, the largest is given. An NQR line leaves out the hyperfine field of that order, which would split it.", "The remaining notes are on the crystal's structure and ground state.", "The gap in r²SCAN is typically 20 to 30% too narrow, by our tests.", "r²SCAN can choose the wrong magnetic order, or give one to a crystal that really has none."], "structure": {"origin_choice": 2, "cell": {"a": 3.863, "c": 8.596}, "sites": [["Li", "2a", 0.75, 0.25, 0], ["Gd", "2c", 0.25, 0.25, 0.3642], ["O", "2b", 0.75, 0.25, 0.5], ["S", "2c", 0.25, 0.25, 0.83]], "relaxed_in": "r²SCAN", "starting_structure": "a calculated one from the Open Quantum Materials Database"}, "values": {"sites": {"Li": {"Vzz_1e21_V_per_m2": -0.036, "asymmetry": 0.0, "Vzz_axis": "along c", "isotope": "7Li", "quadrupole_coupling_size_MHz": 0.035, "highest_NQR_line_MHz": 0.017}, "Gd": {"Vzz_1e21_V_per_m2": 14.0, "asymmetry": 0.0, "isotope": "155Gd", "quadrupole_coupling_size_MHz": 429, "highest_NQR_line_MHz": 215}, "O": {"Vzz_1e21_V_per_m2": 0.95, "asymmetry": 0.0, "isotope": "17O", "quadrupole_coupling_size_MHz": 0.585, "highest_NQR_line_MHz": 0.176}, "S": {"Vzz_1e21_V_per_m2": -1.26, "asymmetry": 0.0, "isotope": "33S", "quadrupole_coupling_size_MHz": 2.11, "highest_NQR_line_MHz": 1.06}}}, "ground_state": {"method": "r²SCAN", "program": "dft", "energy_above_hull_meV_per_atom": 41, "magnetic_order": "antiferromagnetic"}, "run_times": {"this_property": ["r²SCAN single point with electric field gradients (8 atoms, 294 k-points, spin-polarised): 48 s on 4 vCPUs (Intel Xeon)."]}}